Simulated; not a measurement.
{"formula": "C9H6AuClN3PS3", "space_group": "P-1", "property": "relaxed structure and formation energy", "method": {"name": "r²SCAN+rVV10", "program": "dft", "known_error": "On molecular and organic crystals with hydrogen in our tests, none with a Hubbard U, it put 14 formation energies 0.1 eV per atom below their measured enthalpies, and made volumes 5% too small, on average. Its competing phases and elements may have used any of our builds. Put on one zero, their energies agreed within 0.13 meV per atom in nine of ten, but about one magnetic run in fifty ended in another state."}, "notes": ["The values with spin–orbit coupling rest on a further run, with no atom moved. All the others leave it out.", "The hull is built from a list of measured and predicted phases of these elements, in the same method. Most of those were relaxed by a learned potential and then loosely by DFT, which in a few left the potential's cell as it was.", "In our tests the cohesive energies of 22 transition metals missed by 0.4 eV per atom on average, and a compound carries its elements' errors in proportion.", "The formation energy leaves out zero-point energy, which matters with so much hydrogen.", "The cohesive energy is relative to free atoms, and not to free molecules.", "An organic compound can lie far above the hull and still keep, since its bonds change only over high barriers.", "The groups are judged by their atoms' distances, and leave out bonds to metals.", "A label such as C1 counts that element's sites, in the structure's order.", "Our list of phases has no other structure of this formula, so none was compared.", "In a crystal of molecules, the gap in r²SCAN+rVV10 was typically 35 to 45% narrower than by G₀W₀ in our tests."], "structure": {"cell": {"a": 8.45, "b": 8.598, "c": 9.496, "alpha": 91.24, "beta": 98.21, "gamma": 105.45}, "sites": [["Au", "2i", 0.0584, 0.4833, 0.3034], ["C", "2i", 0.0211, 0.0675, 0.1763], ["C", "2i", 0.1663, 0.861, 0.1868], ["C", "2i", 0.1772, 0.1128, 0.1392], ["C", "2i", 0.2866, 0.634, 0.0394], ["C", "2i", 0.299, 0.1267, 0.5419], ["C", "2i", 0.335, 0.4843, 0.8687], ["C", "2i", 0.3638, 0.2863, 0.5193], ["C", "2i", 0.4108, 0.6329, 0.8257], ["C", "2i", 0.4292, 0.7465, 0.3256], ["P", "2i", 0.2311, 0.6789, 0.2095], ["N", "2i", 0.2584, 0.9954, 0.1455], ["N", "2i", 0.2654, 0.4851, 0.9895], ["N", "2i", 0.4828, 0.6431, 0.4056], ["H", "2i", 0.066, 0.8613, 0.82], ["H", "2i", 0.1815, 0.0455, 0.4944], ["H", "2i", 0.2343, 0.2315, 0.1051], ["H", "2i", 0.304, 0.3581, 0.4488], ["H", "2i", 0.3278, 0.3706, 0.8138], ["H", "2i", 0.4689, 0.6603, 0.7316], ["S", "2i", 0.0246, 0.1274, 0.7781], ["S", "2i", 0.3952, 0.7809, 0.9404], ["S", "2i", 0.4339, 0.0618, 0.6622], ["Cl", "2i", 0.1073, 0.7183, 0.5826]], "relaxed_in": "r²SCAN+rVV10", "before_relaxation": {"source": "a measured one from the Crystallography Open Database", "space_group": "P-1", "cell": {"a": 8.611, "b": 8.701, "c": 9.512, "alpha": 90.82, "beta": 97.45, "gamma": 106.51}, "sites": [["Au", "2i", 0.0585, 0.4806, 0.3068], ["C", "2i", 0.0338, 0.0642, 0.1786], ["C", "2i", 0.1701, 0.8587, 0.1898], ["C", "2i", 0.1836, 0.1067, 0.1388], ["C", "2i", 0.2848, 0.6331, 0.0425], ["C", "2i", 0.3056, 0.1299, 0.547], ["C", "2i", 0.3319, 0.4837, 0.8749], ["C", "2i", 0.3703, 0.2863, 0.524], ["C", "2i", 0.4003, 0.6283, 0.8271], ["C", "2i", 0.4266, 0.7456, 0.3257], ["P", "2i", 0.2312, 0.6776, 0.2132], ["N", "2i", 0.2627, 0.9898, 0.1446], ["N", "2i", 0.2645, 0.4844, 0.9976], ["N", "2i", 0.4778, 0.6422, 0.4034], ["H", "2i", 0.0352, 0.8679, 0.8212], ["H", "2i", 0.2014, 0.0651, 0.5039], ["H", "2i", 0.2318, 0.211, 0.1086], ["H", "2i", 0.314, 0.343, 0.4614], ["H", "2i", 0.3303, 0.3868, 0.8267], ["H", "2i", 0.4503, 0.6452, 0.7431], ["S", "2i", 0.0148, 0.1289, 0.7716], ["S", "2i", 0.385, 0.7774, 0.9378], ["S", "2i", 0.4374, 0.0649, 0.6648], ["Cl", "2i", 0.1076, 0.7234, 0.5846]]}}, "values": {"formation_energy_eV_per_atom": 0.07, "energy_above_hull_meV_per_atom": 363, "cohesive_energy_eV_per_atom": 4.75, "band_gap_eV": 3.18, "gap_is_direct": false, "least_direct_gap_eV": 3.2, "density_g_per_cm3": 2.61, "volume_Å3_per_atom": 13.68, "magnetic_order": "none", "formation_energy_with_spin_orbit_eV_per_atom": 0.072, "band_gap_with_spin_orbit_eV": 3.12, "least_direct_gap_with_spin_orbit_eV": 3.12, "covalent_groups_of_non_metals_per_formula_unit": {"C9H6N3PS3": 1}, "dimensions_of_bonding": 0, "is_polar": false, "nearest_neighbours_Å": {"C–H": 1.08, "C–N": 1.31, "C–S": 1.7, "C–P": 1.8, "Au–P": 2.21, "Au–Cl": 2.32}, "neighbours": {"Au": "1 P at 2.21 Å and 2 Cl at 2.32 and 3.21 Å [AuPCl₂, flat, with angles of 88, 89 and 176°]", "C1, C5 and C8": "1 H at 1.08 Å, 1 C at 1.37 Å and 1 S at 1.70 to 1.71 Å (C–C–S 110°)", "C2, C4 and C9": "1 N at 1.31 Å, 1 S at 1.72 to 1.73 Å and 1 P at 1.80 to 1.81 Å", "C3, C6 and C7": "1 H at 1.08 Å, 1 N at 1.36 Å and 1 C at 1.37 Å (N–C–C 115 to 116°)", "P": "3 C (1 at 1.80 and 2 at 1.81 Å) and 1 Au at 2.21 Å", "N1, N2 and N3": "2 C at 1.31 to 1.36 Å (110 to 111° apart)", "H1, H2, H3, H4, H5 and H6": "1 C at 1.08 Å", "S1, S2 and S3": "2 C at 1.70 to 1.73 Å (89 to 90° apart)", "Cl": "2 Au at 2.32 and 3.21 Å (92° apart)"}, "shortest_distances_of_other_pairs_Å": {"Au–C": 3.32, "Au–N": 3.47}, "lowest_mixture_of_other_formulas": [{"formula": "C", "share_of_atoms": 0.375}, {"formula": "NH4Cl", "space_group": "P-43m", "share_of_atoms": 0.25, "formation_energy_eV_per_atom": -0.706, "structure_is_from": "the Materials Project"}, {"formula": "PN2H", "space_group": "P2_12_12_1", "share_of_atoms": 0.143, "formation_energy_eV_per_atom": -0.521, "structure_is_from": "the Materials Project"}, {"formula": "AuS", "space_group": "C2/m", "share_of_atoms": 0.083, "formation_energy_eV_per_atom": -0.089, "structure_is_from": "our own calculations"}, {"formula": "(NH4)2P2S6", "space_group": "I222", "share_of_atoms": 0.054, "formation_energy_eV_per_atom": -0.406, "structure_is_from": "our own calculations"}, {"formula": "S", "share_of_atoms": 0.051}, {"formula": "(NH4)2S5", "space_group": "P2_1/c", "share_of_atoms": 0.045, "formation_energy_eV_per_atom": -0.3, "structure_is_from": "the Materials Project"}], "energy_above_that_mixture_meV_per_atom": 363}, "measured": ["Measured at 100 K: a = 8.611 Å, b = 8.701 Å, c = 9.512 Å, α = 90.82°, β = 97.45° and γ = 106.51° (Strasser et al., New Journal of Chemistry, 2008; COD 7051784). The relaxed volume is 2.9% smaller. In the measured cell, the relaxed fractional coordinates put every atom but H within 0.12 Å of its measured place, and every H within 0.29 Å. A measured place of H is often rough, above all where it was found with X-rays, which hardly see H and put it too near the atom that it is bonded to.", "Measured: volume 14.03 Å³/atom (100 K, diffraction).", "Measured: volume 14.09 Å³/atom (100 K, diffraction)."], "notes_on_the_results": {"notes": ["DFT reaches this structure both by itself and after a learned potential has taken the relaxation's first steps. No distortion of lower symmetry was looked for, except any that an order of spins or orbitals brings, so the crystal may be unstable against one.", "The strongest bonds, judged by their lengths, form separate AuC₉PN₃H₆S₃Cl groups, and the shortest contact between those is N–H at 2.43 Å. Between atoms other than H it is N–N at 3.13 Å.", "The formation energy is relative to fcc Au, graphite, black P (measured enthalpies usually start from red P or else from white P, which lies higher), N₂ molecules, H₂ molecules, orthorhombic S₈ and Cl₂ molecules.", "No moments survive from a start with parallel spins.", "The band gap is indirect, from a point near k = (0.27, 0.3, −0.51) to the zone-boundary point k = (0.5, 0, 0). The least direct gap lies at the zone-boundary point k = (0.5, 0, 0). Here k is in the reciprocal axes of the conventional cell."]}, "run_times": {"relaxation_and_ground_state": ["The learned potential PET-MAD, first guess at the structure, which DFT may not use (48 atoms): 54 s on 4 vCPUs (AMD EPYC).", "r²SCAN+rVV10 single point, 3 runs (48 atoms): from 8 s (12 k-points) to 29 s (18 k-points, spin-polarised) on 16 vCPUs, summing to 57 s.", "r²SCAN+rVV10 relaxation, 5 runs (48 atoms): from 12 s (18 k-points, 2 steps) to 45 s (18 k-points, 13 steps) on 16 vCPUs (AMD EPYC), summing to 2.0 min.", "r²SCAN+rVV10 single point with band energies, 2 runs (48 atoms, 18 k-points): 18 s (bands at 31 k-points) and 25 s (bands at 79 k-points) on 16 vCPUs (AMD EPYC).", "r²SCAN+rVV10+SOC single point with band energies (48 atoms, 12 k-points, bands at 15 k-points): 22 s on 16 vCPUs (AMD EPYC).", "Together these used 68 vCPU-minutes."]}}